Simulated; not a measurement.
{"formula": "CaCuVTe3", "space_group": "P2_1/m", "property": "lattice thermal conductivity", "of": {"temperature_K": 300}, "method": {"name": "the phonons' Boltzmann equation with three-phonon, four-phonon and isotope scattering but none by electrons or spins, and wave-like tunnelling between branches, on forces from r²SCAN+rVV10", "program": "The DFT code, phono3py 4.13 and FourPhonon 1.3, with our own scripts for the force constants", "known_error": "In our test on six metals, against the lattice's part in published calculations that have the electrons' scattering, three came within 15% and three were about 2 to 4 times too high, and four carbides and nitrides that we checked for their high values were 4 to 9 times too high."}, "notes": ["The crystal is taken as perfectly ordered, and any mixing of its elements on one kind of site, as in a solid solution, would usually lower the conductivity, and greatly if their masses differ widely.", "The conductivity is a mean over directions, for the perfect lattice as it is at 0 K, whether or not that survives to this temperature.", "The force constants were fitted to the forces in 118 randomly displaced supercells, without the long-range forces of Born charges, which need a gap.", "The forces are those of the ferromagnetic state that was calculated, at 0 K. Heat that the spins carry is left out, and so is their scattering of phonons. That scattering would lower the lattice's part, above all where the spins are disordered.", "The strongest bonds set the cubic forces' share, which says little of a loosely held atom.", "The carriers' medians are weighted by the heat that each mode carries, and that of the free path needn't be the product of the other two. These medians follow whichever modes still carry the heat, so more scattering can raise them.", "The carriers' speed along a direction is only its part that way, and the figures that name no direction are of the mean.", "Branches are counted from the lowest at each wavevector.", "The phonons' mesh has 735 wavevectors, and a listed mode's share of the heat is that of all its equivalent wavevectors together. The modes nearest Γ also stand for the longer waves that the mesh misses, so their shares, and those of the lowest frequencies, depend on the mesh. The four-phonon rates are sampled at random, so the lifetime and share of a mode that is scattered mostly that way can be far off.", "Tunnelling between branches is in the conductivity, and is left out of the shares of the heat and of the medians.", "An element's sites are numbered in the order in which the structure lists them.", "The heat capacity and the diffusivity too are the vibrations' alone.", "The supercells' electrons are smeared by 0.2 eV, which weakens any anomaly that comes from the Fermi surface.", "Wavevectors q are in the reciprocal axes of the conventional cell.", "The values leave out spin–orbit coupling.", "The remaining notes are on the crystal's structure and ground state.", "r²SCAN+rVV10 can give a metal moments that are too large, or that the real one lacks, and can choose the wrong order."], "caution": "Some of these results are doubtful; see the notes after them.", "values": {"conductivity_W_per_m_K": 1.1, "conductivity_by_axis_W_per_m_K": {"a": 0.86, "b": 1.7, "c": 0.83}, "principal_conductivities_W_per_m_K": [0.76, 0.97, 1.7], "isotopically_pure_conductivity_W_per_m_K": 1.2, "conductivity_in_100_nm_grains_W_per_m_K": 0.93, "conductivity_by_axis_within_one_100_nm_grain_W_per_m_K": {"a": 0.66, "b": 1.5, "c": 0.59}, "frequency_below_which_heat_is_carried_in_100_nm_grains_cm-1": {"50%": 40, "90%": 102}, "percent_of_heat_by_the_lowest_three_branches_in_100_nm_grains": 57, "lattice_thermal_diffusivity_mm2_per_s": 0.72, "isochoric_heat_capacity_MJ_per_m3_K": 1.59, "heat_carriers": {"median_free_path_nm": 11, "median_speed_km_per_s": 1.6, "median_lifetime_ps": 7.6, "percent_of_heat_capacity_that_carries_half_the_heat": 1.2}, "heat_carriers_along_the_best_direction": {"median_speed_km_per_s": 1.3, "median_lifetime_ps": 4.4, "percent_of_heat_capacity_that_carries_half_the_heat": 1.9}, "heat_carriers_along_the_worst_direction": {"median_speed_km_per_s": 1.5, "median_lifetime_ps": 16, "percent_of_heat_capacity_that_carries_half_the_heat": 0.13}, "frequency_below_which_heat_is_carried_cm-1": {"50%": 31, "90%": 95}, "percent_of_heat_by_frequency_cm-1": {"0 to 20": 28, "20 to 40": 32, "40 to 60": 18, "60 to 80": 8, "80 to 100": 6, "100 to 120": 4, "over 120": 4}, "percent_of_heat_by_branch": {"1": 23, "2": 23, "3": 20, "4": 5, "5": 6, "6": 3, "7 to 36": 21}, "modes_that_carry_the_most_heat": [{"branch": 3, "at": "q = (0, 1/15, 0)", "equivalent_wavevectors": 2, "frequency_cm-1": 22, "speed_km_per_s": 3.9, "lifetime_ps": 29, "percent_of_heat": 3.0}, {"branch": 2, "at": "q = (0, 0, 1/7)", "equivalent_wavevectors": 2, "frequency_cm-1": 9, "speed_km_per_s": 1.8, "lifetime_ps": 120, "percent_of_heat": 2.6}, {"branch": 3, "at": "q = (1/7, 0, 0)", "equivalent_wavevectors": 2, "frequency_cm-1": 17, "speed_km_per_s": 2.7, "lifetime_ps": 45, "percent_of_heat": 2.6}, {"branch": 3, "at": "q = (0, 0, 1/7)", "equivalent_wavevectors": 2, "frequency_cm-1": 18, "speed_km_per_s": 3.4, "lifetime_ps": 36, "percent_of_heat": 2.6}, {"branch": 2, "at": "q = (1/7, 1/15, 0)", "equivalent_wavevectors": 4, "frequency_cm-1": 17, "speed_km_per_s": 2.3, "lifetime_ps": 38, "percent_of_heat": 2.4}, {"branch": 1, "at": "q = (1/7, 0, 0)", "equivalent_wavevectors": 2, "frequency_cm-1": 11, "speed_km_per_s": 1.9, "lifetime_ps": 85, "percent_of_heat": 2.3}, {"branch": 3, "at": "q = (1/7, 0, −1/7)", "equivalent_wavevectors": 2, "frequency_cm-1": 21, "speed_km_per_s": 2.8, "lifetime_ps": 36, "percent_of_heat": 1.9}, {"branch": 2, "at": "q = (1/7, 1/15, −1/7)", "equivalent_wavevectors": 4, "frequency_cm-1": 16, "speed_km_per_s": 1.8, "lifetime_ps": 45, "percent_of_heat": 1.7}], "heat_capacity_weighted_anharmonic_linewidth_percent_of_frequency": 4.1, "cubic_forces_at_classical_thermal_displacements_percent_of_harmonic": 24, "four_phonon_percent_of_heat_carrying_phonons_scattering": 17, "tunnelling_percent_of_conductivity": 14}, "structure": {"cell": {"a": 8.059, "b": 4.083, "c": 9.47, "beta": 104.55}, "sites": [["Ca", "2e", 0.2051, 0.25, 0.2582], ["Cu", "2e", 0.0762, 0.25, 0.5825], ["V", "2e", 0.6807, 0.25, 0.1701], ["Te", "2e", 0.0967, 0.25, 0.8603], ["Te", "2e", 0.564, 0.25, 0.86], ["Te", "2e", 0.7399, 0.25, 0.4691]], "relaxed_in": "r²SCAN+rVV10", "starting_structure": "a calculated one from the Open Quantum Materials Database"}, "ground_state": {"method": "r²SCAN+rVV10", "program": "dft", "energy_above_hull_meV_per_atom": 82, "magnetic_order": "ferromagnetic"}, "notes_on_the_results": {"notes": ["The direction of the lowest principal value lies 34° from c.", "In r²SCAN+rVV10 the crystal has no gap, or one of under 0.1 eV. Heat that electrons carry, which is most of a good metal's, is left out, and so is their scattering of phonons. In our test, InAs, InSb and black phosphorus, whose calculated gaps are under 0.1 eV, came within 13% of their measured conductivities. Cu, TiC and θ-TaN came within 15% of the lattice's part in published calculations that have that scattering, but W was 4 times as high. Al was about 2 to 3.5 times as high as published even without it. TiN, HfN, TaC and NbC, which were checked for their high values, were 4 to 9 times as high as published lattice parts.", "The conductivity would be 20% higher without four-phonon scattering, and unchanged in the relaxation-time approximation.", "Our own correction for the longest sound waves, which phono3py's mesh samples poorly, gives 11% of the conductivity.", "The grains' walls are taken to scatter every phonon. The conductivity in grains includes 0.17 W/(m K) of tunnelling, which was calculated again with the walls' scattering added to the modes' widths. The values by axis within one grain include tunnelling.", "Tunnelling isn't calculated again for the mean values without four-phonon scattering and with one isotope of each element, but is held at 0.17 W/(m K).", "By the fitted force constants, the lowest optical mode at Γ is 36 cm⁻¹, moving the atoms mostly along b, with 54% of its kinetic energy on Te (29% on Te3 and 15% on Te2) and 35% on Cu; and the lowest mode of the waves that double the cell, at q = (1/2, 0, 1/2), is 16 cm⁻¹, with 70% of its kinetic energy on Te (32% on Te3 and 23% on Te2) and 14% on Cu. Under 40 cm⁻¹ the fit can be off by tens of cm⁻¹, and can hide a weak instability. A mode can be low because its atoms are heavy, so these shares needn't show which atom is held most loosely.", "At 300 K its phonons are strongly damped. Heat then also shifts their frequencies, which is left out, and can change the value by a third or more.", "A separate calculation of its harmonic spectrum, by frozen waves, found no imaginary mode at its own wavevectors."]}, "run_times": {"this_property": ["Drawing of randomly displaced supercells: 3 s on 4 vCPUs (Intel Xeon).", "r²SCAN+rVV10 single point, 122 runs (spin-polarised): from 32 s (36 atoms, 18 k-points) to 5.0 min (60 atoms, 40 k-points) on 16 vCPUs, summing to 3.9 h.", "phono3py and FourPhonon, phonon Boltzmann transport with three-phonon scattering and randomly sampled four-phonon processes, after a fit of force constants to given forces (12 atoms, 735 three-phonon q-points): 3.9 min on 16 vCPUs (Intel Xeon).", "Together these used 63 vCPU-hours."]}}